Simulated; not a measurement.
{"step": "N2* → 2 N*", "face": "NiSi(010)", "about": "Part of a network of reactions for the thermal atomic layer deposition of NiSi on itself. The slab was cut from the crystal at rev-vdW-DF2's lattice (a = 5.156, b = 3.364, c = 5.600 Å), and is 6.7 Å thick, with its lowest 40% of atoms held and Ni and Si outermost. In rev-vdW-DF2 its surface energy is 16% above that of the lowest face that was tried, (111), at chemical potentials midway between those of the film's equilibria with its two neighbouring solids. In rev-vdW-DF2's tests of this slab with Cl, CO and an adatom, a finer k-mesh than the energies' moved an energy of adsorption by up to 0.01 eV (0.9%), a wider cell (where the site was the same) by 0.05 eV (3.9%), and more held layers by 0.03 eV (2.3%), where the percentages are of those energies' mean size. Large adsorbates in the wide cell also shift the top atoms sideways, by up to 0.5 Å, which those tests don't cover. ", "method": "Plane-wave PAW DFT in our DFT code. rev-vdW-DF2 made the structures and vibrations, from starts that learned potentials proposed, and r²SCAN+rVV10, optB88-vdW and RPBE are single points on those structures. optB88-vdW is close kin to rev-vdW-DF2, so their agreement shows little, and RPBE has no dispersion, so it binds large fragments too weakly. A star marks what is adsorbed. Each fragment is alone in its cell on a clean face, where a film that grows is crowded and rough. Energies are electronic, with no zero-point energy unless they say so. The slab is Ni40Si40, with its lowest 32 atoms held, in a cell of 1.16 nm² by 20 Å, with a dipole correction. Its k-mesh is 2×2 shifted for structures and 3×3 shifted for energies, which are extrapolated from a Gaussian smearing of 0.2 eV. Each energy had a search for lower electronic states. rev-vdW-DF2's also tested for a magnet, and the other methods have spin only where it found one. Wavenumbers are with the slab held still, so by the reduced mass the stretch of a bond to one of its atoms is too low, by up to about half where that atom is much the lighter. Reactants and products are each at their lowest found, and apart, from runs that aren't among those timed here. Free molecules and solids were relaxed in rev-vdW-DF2 too, in cells and meshes of their own, and each method has one cutoff for them and the slab. Atoms count as bonded within 1.22 times the sum of their covalent radii plus 0.1 Å, and hollows of different stacking aren't told apart.", "search": "The learned potential PET-MAD began 18 scans and 40 guesses with the bonds half made, and refined the lowest, which it also tried at 24 other places. Another learned potential climbed from 32 copies of the lowest tops. DFT tried 2 of the lowest paths, and a lower one may exist. Moves between sites and conformers are taken to be faster than the step. One calculator jumped between all these structures, which is the likely cause of any warning on its trajectory's energy.", "known_errors": ["Against 15 barriers of small molecules on Ru, Rh, Ir and NiAl, derived from measurements (three are those of functionals that match molecular beams, one of them RPBE), the mean absolute error was 0.41 eV (46% of the mean size) in rev-vdW-DF2, 0.50 (55%) in r²SCAN+rVV10, 0.35 (39%) in optB88-vdW and 0.16 (18%) in RPBE. On average rev-vdW-DF2 put the 7 from the gas 0.56 eV (77%) too low, the 5 splittings on the surface 0.29 eV (31%) too low and the 3 recombinations 0.28 eV (22%) too high. In rev-vdW-DF2, 29 differences between them of over 0.2 eV (0.87 on average) were 58% off, and 86% had the right sign. So rev-vdW-DF2 missed our pass mark (0.2 eV and 25%, with differences under 50% off and 85% right in sign). RPBE met it. Trends between faces are barely tested. No measured case had a halogen, a precursor or a large ligand, or was on Mo or a silicide.", "A random 162 steps were searched again on PET-MAD alone, about three times as hard and from another seed. In rev-vdW-DF2 its top was over 0.1 eV lower (about 14% of a typical barrier) in 24, and that much higher in 11. Only 10 of the lower ones were converged saddles that lead to the products, and those were at most 0.5 eV lower.", "As a test of the program alone, VASP made r²SCAN+rVV10 single points on the same structures for 1099 steps of smaller fragments without spin. Its barriers differed from our DFT code's by a mean 0.004 eV (0.6% of their mean size), and by at most 0.03."], "outcome": "The top is a saddle that was converged on DFT's forces, with a negative curvature along its mode. DFT relaxations from its two sides gave the structures before and after it. Those could stop at 0.05 eV/Å, so either may be a shelf and no true minimum.", "top_above_the_reactants_eV": {"rev-vdW-DF2": 1.57, "r²SCAN+rVV10": 1.58, "optB88-vdW": 1.55, "RPBE": 1.92, "range": "0.37 eV, 22% of their mean size (0.03 eV without RPBE)"}, "top_above_the_free_molecule_eV": {"rev-vdW-DF2": 1.22, "r²SCAN+rVV10": 1.17, "optB88-vdW": 1.21, "RPBE": 1.96, "range": "0.79 eV, 57% of their mean size (0.05 eV without RPBE)", "signs": "agree"}, "reaction_energy_eV": {"rev-vdW-DF2": -1.74, "r²SCAN+rVV10": -2.0, "optB88-vdW": -1.78, "RPBE": -1.23, "range": "0.77 eV, 46% of their mean size (0.26 eV without RPBE)", "signs": "agree"}, "rates": {"about": "By transition-state theory, at kT/h over the highest in free energy of the top and the two sides, with no tunnelling, diffusion or count of equivalent paths. Where two fragments meet, a constant is per site, and is to be multiplied by both coverages. The adsorbate's atoms vibrate harmonically on a rigid slab, with imaginary modes and those under 50 cm⁻¹ raised to that, which understates the entropy of what is loosely bound.", "°C": [200, 300, 400], "forward": {"rev-vdW-DF2_zero_point_change_to_the_top_eV": -0.06, "rev-vdW-DF2_prefactor_over_the_top_at_300_°C_per_s": "3.4e+11", "log10_rate_constant_per_s": {"rev-vdW-DF2": [-4.5, -1.7, 0.2], "r²SCAN+rVV10": [-4.6, -1.8, 0.2], "optB88-vdW": [-4.3, -1.6, 0.4], "RPBE": [-8.3, -4.8, -2.4], "range": [4.0, 3.2, 2.8], "range_without_RPBE": [0.3, 0.2, 0.2]}}, "backward": {"rev-vdW-DF2_zero_point_change_to_the_top_eV": -0.05, "rev-vdW-DF2_prefactor_over_the_top_at_300_°C_per_s": "1.2e+13", "log10_rate_constant_per_s": {"rev-vdW-DF2": [-21.7, -15.5, -11.2], "r²SCAN+rVV10": [-24.6, -18.0, -13.3], "optB88-vdW": [-22.0, -15.8, -11.5], "RPBE": [-20.0, -14.2, -10.1], "range": [4.6, 3.8, 3.2], "range_without_RPBE": [2.9, 2.5, 2.1]}}, "from_the_gas": {"about": "Of an ideal gas that is trapped at every collision, and then either leaves or takes this step, on 15 sites a nm².", "collisions_per_site_and_s_at_10_Pa": [15000.0, 14000.0, 13000.0], "log10_chance_per_collision": {"rev-vdW-DF2": [-16.5, -14.2, -12.6], "r²SCAN+rVV10": [-16.0, -13.8, -12.2], "optB88-vdW": [-16.4, -14.1, -12.5], "RPBE": [-24.4, -20.7, -18.1], "range": [8.4, 6.9, 5.9], "range_without_RPBE": [0.5, 0.4, 0.4]}}}, "in_rev-vdW-DF2": {"apart": {"N2*": "N to 1 Ni", "N*": "N to 2 Ni and 2 Si"}, "along_the_path": {"before": {"eV_against_the_top_on_the_structures_mesh": -0.38, "parting_N1–N2_Å": 1.37, "bonded": "N to 2 Si; N to 1 Ni and 1 Si"}, "top": {"eV_against_the_top_on_the_structures_mesh": 0.0, "parting_N1–N2_Å": 1.82, "bonded": "N to 1 Ni and 2 Si; N to 1 Ni and 1 Si"}, "after": {"eV_against_the_top_on_the_structures_mesh": -3.31, "parting_N1–N2_Å": 2.91, "bonded": "N to 2 Ni and 2 Si (×2)"}}, "at_the_top": {"bonds_to_the_slab_Å": {"N1–Si(s)": [1.77, 1.9], "N1–Ni(s)": [2.17], "N2–Si(s)": [1.74], "N2–Ni(s)": [1.94]}, "own_bonds_Å": {"N1–N2": 1.82}, "bader_charge_e": -2.46, "bader_charges_e": {"N1": -1.42, "N2": -1.04}, "work_function_eV": {"clean": 5.01, "with_it": 5.19}, "d_band_centre_of_the_bonded_atoms_when_clean_eV": -1.77, "largest_move_of_a_slab_atom_Å": 0.45, "wavenumbers_cm-1": "409i 226 328 370 636 679", "structure_Å": "N1 0.00 0.00 0.64; N2 0.76 -1.61 1.03; Si(s) 1.27 1.04 -0.02; Si(s) -0.67 -1.67 0.05; Ni(s) -2.05 0.20 -0.03; Ni(s) 2.37 -2.22 0.12"}}, "notes": ["No barrier was sought between the gas and its adsorbed state."], "run_times": ["a search for a fragment's poses with the learned potential PET-MAD (82 atoms): 159 s on 16 vCPUs (Intel Xeon).", "a search for a step's saddles with the learned potential PET-MAD (82 atoms): 861 s on 16 vCPUs (AMD EPYC).", "rev-vdW-DF2 search for a saddle and its ends in our DFT code, with the learned potential PET-MAD choosing the steps (82 atoms): 526 s on 16 vCPUs (AMD EPYC).", "rev-vdW-DF2 relaxation of a slab in our DFT code (80 atoms): 40 s on 16 vCPUs (Intel Xeon).", "rev-vdW-DF2 single point on a slab in our DFT code, with a search for lower electronic states, 3 runs (80 to 82 atoms): 25 to 228 s each on 16 vCPUs (AMD EPYC).", "r²SCAN+rVV10 single point on a slab in our DFT code, with a search for lower electronic states, 2 runs (80 to 82 atoms): 188 to 361 s each on 16 vCPUs (Intel Xeon).", "optB88-vdW single point on a slab in our DFT code, with a search for lower electronic states, 2 runs (80 to 82 atoms): 36 to 57 s each on 16 vCPUs (AMD EPYC).", "RPBE single point on a slab in our DFT code, with a search for lower electronic states, 2 runs (80 to 82 atoms): 29 to 52 s each on 16 vCPUs (AMD EPYC).", "searches for saddles and their ends with a learned potential, and not DFT (82 atoms): 30 s on one shared H100.", "rev-vdW-DF2 force constants of an adsorbate by finite differences in our DFT code (82 atoms): 256 s on 16 vCPUs (Intel Xeon)."]}